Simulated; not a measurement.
{"formula": "MgGaCrO4", "space_group": "P4_122", "property": "orbital make-up of the electronic states", "method": {"name": "r²SCAN+U (U = 1 eV on Cr), with Löwdin's projections of the states", "program": "our DFT code", "known_error": "In our tests on eleven compounds of Cr to Ni, VASP's U, which acts on other orbitals than our DFT code's, gave the d states 1 to 9 points more of the valence edge, in one made the lowest empty state another band's, and moved the d states' centre up by up to 0.4 eV and the anion's p down by up to 0.6 in the five where those were compared, while another choice of orbitals often changes a share by 10 to 60% of itself."}, "notes": ["Our DFT code projects the states on free atoms' orbitals, made orthogonal by Löwdin's method, and our own script averages over energy, so counts and shares are approximate.", "A shell's centre is the mean energy of the middle 80% of its filled states, over all its element's atoms, and its marks are the means around their 10% and 90% points. Its count includes its share of the bonds, so a formally empty shell has one too.", "What a shell has below the lowest energy that is counted, as in the 2s bands of N, O and F, is left out, so its count can be short.", "Energies are from the valence-band top, and states are counted down to −12 eV, or −17 for Ga 4s. A shell may have gaps between its marks, so its centre is a mean and needn't be a level. Weight in a distant band can pull a mark far out, and the centre too.", "The U lowers the filled states of the shell that it acts on and raises the empty ones, so these figures depend on its size.", "The shares of the highest filled and the lowest empty state are means over any states that are degenerate with them. Those within 0.3 eV can differ, since a flatter band nearby can outweigh that state.", "The rest of the states lies in shells that aren't named, such as most elements' outer s, or in no orbital, as between the atoms. Most metals' empty p shells aren't projected on, so their neighbours' counts and shares take in part of that weight.", "The remaining notes are on the crystal's structure and ground state.", "In our tests on oxides, the gap in r²SCAN with a U missed measured ones by 0.5 eV on average, and was about as often too wide as too narrow.", "r²SCAN+U can choose the wrong magnetic order, or give one to a crystal that really has none."], "caution": "The crystal's structure or ground state is in some doubt; see the notes after the results.", "values": {"filled_shells": {"Ga 4s": {"electrons_per_atom": 0.5, "centre_eV": -6.02, "lower_mark_eV": -6.7, "upper_mark_eV": -2.6}, "Ga 4p": {"electrons_per_atom": 0.7, "centre_eV": -4.29, "lower_mark_eV": -5.3, "upper_mark_eV": -2.1}, "Cr 3d": {"electrons_per_atom": 4.1, "centre_eV": -1.74, "lower_mark_eV": -5.0, "upper_mark_eV": -0.1}, "O 2p": {"electrons_per_atom": 5.1, "centre_eV": -3.04, "lower_mark_eV": -5.4, "upper_mark_eV": -1.3}}, "shares_within_0.3_eV_of_the_valence_band_top_percent": {"Cr 3d": 66, "O 2p": 29, "Ga 4p": 1, "Ga 4s": 1, "the rest": 3}, "shares_within_0.3_eV_of_the_conduction_band_bottom_percent": {"Cr 3d": 68, "O 2p": 19, "Ga 4p": 1, "Ga 4s": 1, "the rest": 10}, "shares_of_the_highest_filled_state_percent": {"Cr 3d": 63, "O 2p": 33, "Ga 4p": 1, "the rest": 2}, "shares_of_the_lowest_empty_state_percent": {"Cr 3d": 67, "O 2p": 15, "Ga 4p": 3, "Ga 4s": 1, "the rest": 14}}, "structure": {"cell": {"a": 5.909, "c": 8.326}, "sites": [["Mg", "4c", 0.2492, 0.2492, 0.375], ["Ga", "4a", 0, 0.2498, 0], ["Cr", "4b", 0.5, 0.2518, 0], ["O", "8d", 0.0234, 0.2495, 0.7613], ["O", "8d", 0.2485, 0.4775, 0.9898]], "relaxed_in": "r²SCAN+U (U = 1 eV on Cr)", "starting_structure": "a calculated one from the Open Quantum Materials Database"}, "ground_state": {"method": "r²SCAN+U", "program": "our DFT code", "energy_above_hull_meV_per_atom": 22, "magnetic_order": "antiferromagnetic"}, "notes_on_the_results": {"notes": ["The remaining notes are on the crystal's structure and ground state.", "The crystal lies 22 meV per atom above another structure of this formula, one from OQMD in space group P4_122 too but with its atoms arranged differently."]}, "run_times": {"this_property": ["Our DFT code, r²SCAN+U single point with density of states (56 atoms, 3×3×3 k-mesh, 7×7×7 k-mesh for the density of states, spin-polarised): 4.1 min on 16 vCPUs (AMD EPYC)."]}}